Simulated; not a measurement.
{"formula": "Zn2AlAsO6", "space_group": "C2/c", "property": "lattice thermal conductivity", "of": {"temperature_K": 300}, "method": {"name": "the phonons' Boltzmann equation with three-phonon, four-phonon and isotope scattering, and wave-like tunnelling between branches, on forces from r²SCAN", "program": "The DFT code, phono3py 4.13 and FourPhonon 1.3, with our own scripts for the force constants", "known_error": "In our test of r²SCAN near 300 K on 44 crystals that are bonded in three dimensions, it lay typically 13% above single crystals' measured values and 50% above polycrystals', and one in ten was off by a factor of 2."}, "notes": ["The conductivity is a mean over directions, for the perfect lattice as it is at 0 K, whether or not that survives to this temperature.", "The force constants were fitted to the forces in 70 randomly displaced supercells, with Born charges found by perturbation theory with r²SCAN.", "The strongest bonds set the cubic forces' share, which says little of a loosely held atom.", "The carriers' medians are weighted by the heat that each mode carries, and that of the free path needn't be the product of the other two. These medians follow whichever modes still carry the heat, so more scattering can raise them.", "Branches are counted from the lowest at each wavevector.", "The phonons' mesh has 350 wavevectors, and a listed mode's share of the heat is that of all its equivalent wavevectors together. The modes nearest Γ also stand for the longer waves that the mesh misses, so their shares, and those of the lowest frequencies, depend on the mesh.", "Tunnelling between branches is in the conductivity, and is left out of the shares of the heat and of the medians.", "The crystal is taken as perfectly ordered, and any mixing of its elements on one kind of site, as in a solid solution, would usually lower the conductivity, and greatly if their masses differ widely.", "An element's sites are numbered in the order in which the structure lists them.", "Wavevectors q are in the reciprocal axes of the conventional cell.", "The remaining notes are on the crystal's structure and ground state.", "The gap in r²SCAN is typically 20 to 30% too narrow, by our tests."], "structure": {"cell": {"a": 9.525, "b": 8.597, "c": 4.989, "beta": 97.34}, "sites": [["Zn", "8f", 0.1886, 0.0986, 0.2906], ["Al", "4e", 0, 0.4146, 0.25], ["As", "4e", 0, 0.7623, 0.25], ["O", "8f", 0.1003, 0.2667, 0.0804], ["O", "8f", 0.1033, 0.4153, 0.6149], ["O", "8f", 0.1238, 0.105, 0.6459]], "relaxed_in": "r²SCAN", "starting_structure": "a calculated one from the Alexandria database"}, "values": {"conductivity_W_per_m_K": 11, "conductivity_by_axis_W_per_m_K": {"a": 9.2, "b": 11, "c": 13}, "isotopically_pure_conductivity_W_per_m_K": 11, "conductivity_in_100_nm_grains_W_per_m_K": 5.6, "conductivity_by_axis_within_one_100_nm_grain_W_per_m_K": {"a": 3.9, "b": 5.7, "c": 7.2}, "frequency_below_which_heat_is_carried_in_100_nm_grains_cm-1": {"50%": 79, "90%": 258}, "percent_of_heat_by_the_lowest_three_branches_in_100_nm_grains": 73, "lattice_thermal_diffusivity_mm2_per_s": 3.9, "isochoric_heat_capacity_MJ_per_m3_K": 2.91, "heat_carriers": {"median_free_path_nm": 120, "median_speed_km_per_s": 3.8, "median_lifetime_ps": 23, "percent_of_heat_capacity_that_carries_half_the_heat": 0.41}, "frequency_below_which_heat_is_carried_cm-1": {"50%": 60, "90%": 135}, "percent_of_heat_by_frequency_cm-1": {"0 to 50": 34, "50 to 100": 50, "100 to 150": 7, "150 to 200": 3, "200 to 250": 1, "250 to 300": 1, "over 300": 4}, "percent_of_heat_by_branch": {"1": 31, "2": 33, "3": 23, "4": 2, "5": 1, "6": 1, "7 to 60": 10}, "modes_that_carry_the_most_heat": [{"branch": 3, "at": "q = (1/5, 0, 0)", "equivalent_wavevectors": 2, "frequency_cm-1": 49, "speed_km_per_s": 6.7, "lifetime_ps": 61, "percent_of_heat": 4.4}, {"branch": 3, "at": "q = (0, 1/5, 0)", "equivalent_wavevectors": 2, "frequency_cm-1": 61, "speed_km_per_s": 7.6, "lifetime_ps": 36, "percent_of_heat": 3.8}, {"branch": 2, "at": "q = (1/5, 0, 0)", "equivalent_wavevectors": 2, "frequency_cm-1": 20, "speed_km_per_s": 3.2, "lifetime_ps": 210, "percent_of_heat": 3.5}, {"branch": 2, "at": "q = (1/5, 1/5, 0)", "equivalent_wavevectors": 4, "frequency_cm-1": 40, "speed_km_per_s": 4.0, "lifetime_ps": 68, "percent_of_heat": 3.3}, {"branch": 1, "at": "q = (1/5, 1/5, 0)", "equivalent_wavevectors": 4, "frequency_cm-1": 39, "speed_km_per_s": 4.4, "lifetime_ps": 52, "percent_of_heat": 3.2}, {"branch": 3, "at": "q = (1/5, 1/5, 0)", "equivalent_wavevectors": 4, "frequency_cm-1": 71, "speed_km_per_s": 6.5, "lifetime_ps": 23, "percent_of_heat": 3.0}, {"branch": 1, "at": "q = (0, 0, 1/7)", "equivalent_wavevectors": 2, "frequency_cm-1": 32, "speed_km_per_s": 3.8, "lifetime_ps": 86, "percent_of_heat": 2.9}, {"branch": 2, "at": "q = (0, 1/5, 0)", "equivalent_wavevectors": 2, "frequency_cm-1": 35, "speed_km_per_s": 4.5, "lifetime_ps": 67, "percent_of_heat": 2.5}], "heat_capacity_weighted_anharmonic_linewidth_percent_of_frequency": 1.5, "cubic_forces_at_classical_thermal_displacements_percent_of_harmonic": 13, "four_phonon_percent_of_heat_carrying_phonons_scattering": 4, "tunnelling_percent_of_conductivity": 3}, "ground_state": {"method": "r²SCAN", "program": "dft", "energy_above_hull_meV_per_atom": 41, "magnetic_order": "none"}, "notes_on_the_results": {"notes": ["The conductivity would be 4% higher without four-phonon scattering, and unchanged in the relaxation-time approximation.", "Our own correction for the longest sound waves, which phono3py's mesh samples poorly, gives 19% of the conductivity.", "The grains' walls are taken to scatter every phonon. The conductivity in grains includes 0.38 W/(m K) of tunnelling, which was calculated again with the walls' scattering added to the modes' widths. The values by axis within one grain include tunnelling.", "Tunnelling isn't calculated again for the mean values without four-phonon scattering and with one isotope of each element, but is held at 0.38 W/(m K).", "By the fitted force constants, the lowest optical mode at Γ is 103 cm⁻¹, with 77% of its kinetic energy on Zn and 13% on As; and the lowest mode of the waves that double the cell, at the zone-boundary point q = (1, 0, 0), is 65 cm⁻¹, moving the atoms mostly along b, with 39% of its kinetic energy on Zn, 27% on O (11% on O3) and 26% on As. A mode can be low because its atoms are heavy, so these shares needn't show which atom is held most loosely.", "A separate calculation of its harmonic spectrum, by frozen waves, found no imaginary mode at its own wavevectors."]}, "run_times": {"this_property": ["Drawing of randomly displaced supercells: 3 s on 4 vCPUs (AMD EPYC).", "r²SCAN single point, 70 runs: from 6 s (80 atoms, 4 k-points) to 24 s (100 atoms, 2×2×2 k-mesh) on 16 vCPUs (AMD EPYC), summing to 16 min.", "r²SCAN single point, 4 runs (60 atoms, 6 k-points): 14 to 16 s each on 4 vCPUs (AMD EPYC), summing to 62 s.", "r²SCAN DFPT permittivity and Born charges with their ground state (20 atoms, 48 k-points, further k-points of its own for the field's response): 19 s on 16 vCPUs (AMD EPYC).", "phono3py and FourPhonon, phonon Boltzmann transport with three-phonon scattering and randomly sampled four-phonon processes, after a fit of force constants to given forces (20 atoms, 350 three-phonon q-points): 5.4 min on 16 vCPUs (Intel Xeon).", "Together these used 5.7 vCPU-hours."]}}